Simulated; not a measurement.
{"formula": "ZrCo3Ga2", "space_group": "P-3m1", "property": "magnetic moments under pressure", "method": {"name": "r²SCAN, from cells of slightly less and more volume with the shape and atoms relaxed, at 0 K", "program": "dft", "known_error": "In our tests of r²SCAN on three strongly magnetic metals, the net moment's fall with pressure was within 12% of the measured one in two of them, but three times too small in YFe₂, and in 29 crystals whose d ln m/d ln V was 1 or more, another meta-GGA found no magnetic order in half, and typically differed by a factor of two in the rest."}, "notes": ["The remaining notes are on the crystal's structure and ground state.", "r²SCAN puts the magnetic metals Cr, Fe and Co too low in energy beside many of their compounds, so one that has been made can seem unstable, most of all where that element is among its competing phases.", "r²SCAN can give a metal moments that are too large, or that the real one lacks, and can choose the wrong order."], "caution": "The crystal's structure or ground state is in some doubt; see the notes after the results.", "values": {"log_moment_slope_with_log_volume": 2.12, "hydrostatic_bulk_modulus_GPa": 155}, "structure": {"cell": {"a": 4.212, "c": 10.331}, "sites": [["Zr", "2d", "1/3", "2/3", 0.1713], ["Co", "2c", 0, 0, 0.2639], ["Co", "2d", "1/3", "2/3", 0.4243], ["Co", "2d", "1/3", "2/3", 0.9161], ["Ga", "1a", 0, 0, 0], ["Ga", "1b", 0, 0, 0.5], ["Ga", "2d", "1/3", "2/3", 0.6643]], "relaxed_in": "r²SCAN", "starting_structure": "a calculated one from the Alexandria database"}, "ground_state": {"method": "r²SCAN", "program": "dft", "energy_above_hull_meV_per_atom": 36, "magnetic_order": "antiferromagnetic"}, "notes_on_the_results": {"notes": ["With 2% less and more volume (steps of 0.02 in ln V), and the shape and atoms relaxed, in the same magnetic order, the pressure changes by +3.26 and −2.95 GPa, which is a bulk modulus of 155 GPa. Each 1% of volume changes a by 0.33% and c by 0.34%.", "The integral of the spin density's size, which is 0.64 μB per atom, changes by −4.21% when squeezed and by +4.26% when stretched, so d ln m/d ln V is 2.12.", "The remaining notes are on the crystal's structure and ground state.", "In its magnetic order, a distortion strains the crystal by up to 2.6% and shifts atoms by up to 0.04 Å, which is averaged out in the structure that is given."]}, "run_times": {"this_property": ["r²SCAN relaxation in a fixed cell, 7 runs (24 atoms, 294 k-points, spin-polarised): from 55 s (2 steps) to 5.1 min (3 steps) on 16 vCPUs, summing to 14 min."]}}